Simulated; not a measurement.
{"formula": "Fe2Pd8Ag", "space_group": "C2/m", "property": "plasma frequency and Fermi velocity", "method": {"name": "r²SCAN", "program": "The DFT code and BoltzTraP2 26.3.1", "known_error": "In our tests on 28 metals, its plasma frequencies missed the measured ones by 13% in the median and were mostly too high, most of all in the magnets Fe and FeSn, at 1.7 and 2.6 times the measured."}, "notes": ["BoltzTraP2 interpolated the bands from 7352 irreducible k-points. The sums over the Fermi surface are at 300 K, without spin–orbit coupling. The plasma frequency is Drude's, unscreened. All electrons are taken to have one mean free path λ, which isn't calculated. Correlations that make electrons heavier are left out.", "These are the figures of the magnetic order that is given, and can change much with that order.", "The remaining notes are on the crystal's structure and ground state.", "r²SCAN puts the magnetic metals Cr, Fe and Co too low in energy beside many of their compounds, so one that has been made can seem unstable, most of all where that element is among its competing phases.", "r²SCAN can give a metal moments that are too large, or that the real one lacks, and can choose the wrong order."], "values": {"plasma_frequency_eV": 4.26, "rms_fermi_velocity_1e5_m_per_s": 4.19, "resistivity_times_mean_free_path_1e-16_ohm_m2": 16.0, "lowest_plasma_frequency_eV": 3.95, "highest_plasma_frequency_eV": 4.75, "resistivity_times_mean_free_path_along_best_axis_1e-16_ohm_m2": 14.1, "resistivity_times_mean_free_path_along_worst_axis_1e-16_ohm_m2": 18.5, "spin_polarisation_of_current_percent": 62}, "structure": {"cell": {"a": 13.851, "b": 3.942, "c": 6.235, "beta": 107.12}, "sites": [["Fe", "4i", 0.2756, 0, 0.3474], ["Pd", "4i", 0.1015, 0, 0.4666], ["Pd", "4i", 0.1824, 0, 0.9174], ["Pd", "4i", 0.3526, 0, 0.7911], ["Pd", "4i", 0.4533, 0, 0.2754], ["Ag", "2a", 0, 0, 0]], "relaxed_in": "r²SCAN", "starting_structure": "a calculated one from the Alexandria database"}, "ground_state": {"method": "r²SCAN", "program": "dft", "energy_above_hull_meV_per_atom": 20, "magnetic_order": "ferromagnetic"}, "notes_on_the_results": {"notes": ["The plasma frequency is 4.75 eV at 27° from the normal to the ab plane, 4.03 along b and 3.95 at 6° from [10−1], with a root mean square of 4.26.", "The resistivity times λ is 14.1 × 10⁻¹⁶ Ω m² at 28° from the normal to the ab plane, 16.0 along b and 18.5 at 7° from [10−1], with a harmonic mean of 16.0.", "The mean plasma frequency is 3.84 eV for the majority spin and 1.85 eV for the minority spin, which add in squares. In these sums the two spins have 0.10 and 0.48 states per eV and atom, with root-mean-square velocities of 9.07 and 2.00 × 10⁵ m/s. With one relaxation time, the current's spin polarisation is 62%, in favour of the majority spin."]}, "run_times": {"this_property": ["r²SCAN single point with band energies, 39 runs (11 atoms, 588 k-points, spin-polarised): from 30 s to 69 s (both of those: bands at 350 k-points) on 16 vCPUs, summing to 32 min.", "BoltzTraP2, band interpolation and Boltzmann transport, 4 runs (11 atoms, 14 bands): from 17 s (128 irreducible k-points) to 64 s (2,799 irreducible k-points) on 4 vCPUs (AMD EPYC), summing to 2.2 min.", "BoltzTraP2, band interpolation and Boltzmann transport (11 atoms, 14 bands, 7,352 irreducible k-points): 4.7 min on 32 vCPUs (AMD EPYC).", "Together these used 11 vCPU-hours."]}}